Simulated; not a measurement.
{"series": "Knocking Ti, kicked with one shared ligand, off bare TiN(100), along the normal, after a modification (N replaced by 3 F)", "what_changes": "the coverage, and with it the site", "about": "These values are gathered from the members' own records, and the series may have further members that aren't given here. A pair of members is compared in the methods that have both. The methods disagree on it if two put it in opposite orders, each by more than any stated margin, and it's otherwise too close to tell if one is within that margin. Signs are counted likewise. A percentage is null where the mean size is within the margin. Agreement between methods doesn't show that they're right.", "quantities": [{"quantity": "the least kick that takes it off, in eV", "methods_and_checks": ["Molecular dynamics in r²SCAN in VASP, on few k-points, with each threshold found to within 3%. Where surfaces are compared, each has one site, chosen for its few bonds to the host, and beside a foreign atom if any is. It needn't be the easiest site. A group's atoms all get the same velocity, and the threshold for a recoil of just one of them could be quite different. A sample was searched again in other functionals. Three thresholds in r²SCAN were checked against electron-beam damage. A threshold's largest part is the energy to free an atom, which was checked by 24 elements' cohesive energies, without zero-point or spin–orbit terms. In r²SCAN those are a mean of 0.36 eV (6%) off, and the differences between elements 0.51 eV (25%), of which 94% have the right sign. The three thresholds meet the marks that were set beforehand, and those differences miss theirs, of 20%. Neither check has a surface of this sort, so it's unchecked."], "members": [{"member": "1 in the cell, or 1.4 per nm²: TiF from atom 49, with 8 bonds to N and Ti", "r²SCAN": 11.2}, {"member": "2 in the cell, or 2.8 per nm²: TiF from atom 52, with 5 bonds to F, N and Ti", "r²SCAN": 8.67}]}, {"quantity": "the frozen removal energy, in eV", "methods_and_checks": ["In VASP, on few k-points. The energy to take the kicked atoms far away with every atom frozen, theirs and the slab's, as single points on the r²SCAN structure. The slab and the free atoms are each neutral, and each the lowest that a few starting spins led to. The other methods start from r²SCAN's electronic states, and only rVV10 has long-range dispersion. Nothing relaxes, so it's more than a desorption energy. It can't be measured."], "members": [{"member": "1 in the cell, or 1.4 per nm²: TiF from atom 49, with 8 bonds to N and Ti", "r²SCAN": 9.44, "r²SCAN+rVV10": 9.85, "PBEsol": 10.5, "RPBE": 8.11}, {"member": "2 in the cell, or 2.8 per nm²: TiF from atom 52, with 5 bonds to F, N and Ti", "r²SCAN": 8.21, "r²SCAN+rVV10": 8.53, "PBEsol": 9.09, "RPBE": 7.1}], "agreement": {"margin": 0.1, "all methods": {"on_each_member's_sign": {"agree": 2, "disagree": 0}, "on_each_pair's_order": {"agree": 1, "disagree": 0}}, "r²SCAN+rVV10 against r²SCAN": {"on_each_member's_sign": {"agree": 2, "disagree": 0}, "on_each_pair's_order": {"agree": 1, "disagree": 0}, "mean_difference": 0.365, "mean_absolute_difference_as_percent_of_the_mean_size": 4.1, "mean_absolute_difference_in_changes_between_members_as_percent_of_their_mean_size": 7.3}, "PBEsol against r²SCAN": {"on_each_member's_sign": {"agree": 2, "disagree": 0}, "on_each_pair's_order": {"agree": 1, "disagree": 0}, "mean_difference": 0.97, "mean_absolute_difference_as_percent_of_the_mean_size": 11.0, "mean_absolute_difference_in_changes_between_members_as_percent_of_their_mean_size": 14.6}, "RPBE against r²SCAN": {"on_each_member's_sign": {"agree": 2, "disagree": 0}, "on_each_pair's_order": {"agree": 1, "disagree": 0}, "mean_difference": -1.22, "mean_absolute_difference_as_percent_of_the_mean_size": 13.8, "mean_absolute_difference_in_changes_between_members_as_percent_of_their_mean_size": 17.9}}}]}